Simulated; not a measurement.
{"formula": "Si3N4", "crystal": "β-Si3N4", "space_group": "P6_3/m", "property": "how much a point defect lowers the lattice thermal conductivity", "of": {"defect": "Pt on Si's site", "site": "6h (0.1754, 0.406, 0.25)", "charge": -4, "unpaired_electrons": 0, "guest's_distance_from_that_site_in_r²SCAN_Å": 0.81, "masses_amu": {"Pt": 195.1, "Si": 28.1}, "1e20_per_cm3_as_percent_of_the_atoms": 0.1}, "series": ["Defects on Si's site in β-Si3N4, at a charge of −4, as scatterers of heat", "Pt on Si's site in β-Si3N4, at each charge, as a scatterer of heat", "Pt on Si's site in different crystals, at a charge of −4, as a scatterer of heat"], "method": {"programs": "VASP 6.6.1 for the forces, phono3py 4.13 for three-phonon scattering and the Boltzmann equation, FourPhonon 1.3 for four-phonon scattering, and our own scripts for the sum over the three lowest branches, isotope scattering (by Tamura's formula), relaxations, force constants and T-matrix", "steps": ["The defect's spin and starting structure were taken from a separate search of ours in VASP, among several structures. By that search's energies in r²SCAN, set against HSE06's band edges, this is its stable charge for Fermi levels from 4.37 to 5.77 eV above the valence-band top, in a gap of 5.77 eV.", "It was relaxed in r²SCAN in supercells of 84 and 210 sites, and from r²SCAN's structure in HSE06 and in PBEsol in 84, each at that method's own lattice constants, in a uniform background charge. Its distances and stretching constants are given for the large supercell in r²SCAN, and for the small one in the other two.", "In each of those, force constants were calculated for the guest and its first neighbours, and for any far-moved or spin-bearing atoms and their neighbours, by moves of ±0.02 Å, with symmetry used for equivalent atoms. In r²SCAN's small supercell that was done for the nearest 19 atoms, out to about the second neighbours, and every method takes the outer ones' part from there. HSE06 and PBEsol take the change from the small supercell to the large one from r²SCAN. Further out, to about 9 Å, the change in the force constants comes from the defect's strain and the pure crystal's third-order constants.", "Each phonon's rate of scattering is the T-matrix's, which holds to all orders for one defect in an endless crystal (after Mingo and others, 2010). It's averaged over the defect's orientations, multiplied by the concentration, and added to the phonon's other rates. A rate that is given for a frequency is a weighted mean over the phonons within about 12% of it, each scaled to it as the fourth power (or within about 20% and as the square, for the pure crystal's). So near a sharp resonance it can be far from the rate at that very frequency. Mass and bonds interfere, so their separate parts don't add up to the whole. A resonance here is a frequency at which one scattering channel's phase shift rises through an odd multiple of π/2, where that channel scatters as strongly as it can. It may be sharp or very broad, and is counted only if the shift goes on by at least 0.1π before it falls back. The shifts are found with the crystal's spectrum smoothed over about 0.2% of its highest frequency, so a resonance that needs a sharper feature of that spectrum, such as a flat band's edge, isn't counted. In 200 tests on coarser grids of frequencies and wavevectors, 96% gave the same result within 3%. In the others the lowest resonance moved by up to 60%, or was found on only one grid.", "The pure crystal was relaxed in each method, at 0 K and with no thermal expansion. HSE06's was relaxed in r²SCAN with the hybrid's change in the forces and stress added, as found in a supercell of 84 atoms.", "Its harmonic force constants come from moving each atom by ±0.02 Å, in r²SCAN in a supercell of 210 atoms. HSE06's and PBEsol's are those, plus the method's own difference from r²SCAN in 84 atoms. Each supercell has one k-point, away from Γ, and a cutoff of 420 eV. The dipoles' long-range part has VASP's Born charges in PBEsol, and the electronic permittivity in r²SCAN from our DFT code. It's multiplied by 1.01 in HSE06 and 0.93 in PBEsol, as fitted to their distant force constants.", "Its third- and fourth-order constants were fitted to the forces in small, randomly shaken supercells, in r²SCAN and in PBEsol. HSE06 has no fit of its own. It takes r²SCAN's, with the third order multiplied by 1.01, the ratio of the two methods' cubic forces in one shaken supercell.", "The conductivity is the lattice's alone, with three-phonon, four-phonon and natural isotope scattering, and is a mean over directions unless one is named. Relaxation times were summed over a mesh of 1,701 wavevectors, except in the three lowest branches, which our own script summed over 6,000 distinct ones that crowd towards Γ. There the three- and four-phonon rates are interpolated, with the three-phonon ones near Γ calculated on meshes two and four times as fine. For longer waves than were calculated, both are taken to fall as the square of the frequency. What the full solution of the Boltzmann equation adds to the relaxation times' result was taken from a mesh of 275 wavevectors, and the tunnelling between branches was added."], "known_error": "This method missed our pass mark against measurements at 300 K. For 11 impurities that give few free carriers, r²SCAN's added thermal resistivity is typically off by a factor of 1.6, either way, where the mark was 1.5. The worst three are off by 2.5 to 3, and the conductivity itself typically by 22%. Of 21 pairs of their samples that differ clearly, 15 are in the right order. A twelfth impurity gave no result. It's much worse for dopants that give free carriers. For five in Si, 3C-SiC and GaN, the measured added resistivity is typically four times r²SCAN's, and can be far more, probably because the carriers' own scattering is left out. So these values aren't those of a crystal with that many free carriers. The change in the force constants is cut off beyond the nearest atoms, in every method alike. Against r²SCAN's own forces for a frozen sound wave, on ten dopants, that put the bonds' part of the scattering off by about 10% in the middle of the acoustic band, and by a typical factor of 1.5 (2.7 at worst) at the lowest frequencies tested, either way. Against published calculations of 12 defects, r²SCAN's added resistivity is within 40% for nine. For three shallow dopants it's about two to four times smaller than theirs, which we haven't explained."}, "results": {"r²SCAN": {"mean_conductivity_at_300_K_without_free_carriers_W_per_m_K": {"pure": 208, "1e17 per cm³": 206, "1e18 per cm³": 190, "1e19 per cm³": 129, "1e20 per cm³": 49.7, "1e21 per cm³": 16.9}, "defects_per_cm3_that_lower_it_by": {"a tenth": 1.2e+18, "half": 1.9e+19}, "with_1e20_defects_per_cm3": {"fall_at_300_K_percent": 76, "added_thermal_resistivity_at_300_K_m_K_per_kW": 15, "conductivity_at_300_K_with_part_of_the_scattering_W_per_m_K": {"the change of mass alone": 71.3, "the change of the bonds alone": 84.9}, "other_conductivities_W_per_m_K": {"across c, at 300 K": {"pure": 143, "with_defects": 38.7}, "along c, at 300 K": {"pure": 337, "with_defects": 71.8}, "at 200 K": {"pure": 395, "with_defects": 66.9}, "at 400 K": {"pure": 137, "with_defects": 41.5}, "at 600 K": {"pure": 80.8, "with_defects": 32.4}, "with boundaries that limit free paths to 20 nm, at 300 K": {"pure": 25.1, "with_defects": 13.9}, "with boundaries that limit free paths to 100 nm, at 300 K": {"pure": 66.8, "with_defects": 21.6}, "with boundaries that limit free paths to 1000 nm, at 300 K": {"pure": 143, "with_defects": 28.7}}, "below_which_half_of_the_heat_is_carried_by_relaxation_times_at_300_K": {"frequency_THz": {"pure": 5.0}, "free_path_nm": {"pure": 260}}, "mean_scattering_rates_of_phonons_at_300_K_per_ns": {"2 THz": {"by_the_defects": 54, "by_their_mass_alone": 7.9, "by_their_bonds_alone": 1.2, "in_the_pure_crystal": 5.8}, "3 THz": {"by_the_defects": 320, "by_their_mass_alone": 110, "by_their_bonds_alone": 11, "in_the_pure_crystal": 13}, "4 THz": {"by_the_defects": 350, "by_their_mass_alone": 440, "by_their_bonds_alone": 28, "in_the_pure_crystal": 17}, "6 THz": {"by_the_defects": 170, "by_their_mass_alone": 140, "by_their_bonds_alone": 230, "in_the_pure_crystal": 37}, "8 THz": {"by_the_defects": 240, "by_their_mass_alone": 83, "by_their_bonds_alone": 240, "in_the_pure_crystal": 52}, "12 THz": {"by_the_defects": 250, "by_their_mass_alone": 71, "by_their_bonds_alone": 240, "in_the_pure_crystal": 86}}}, "lowest_resonance": {"frequency_THz": 2.3}, "the_guest's_neighbours": [{"to": "1 N", "distance_Å": 2.05, "stretching_constant_eV_per_Å2": 15.4}, {"to": "1 N", "distance_Å": 2.06, "stretching_constant_eV_per_Å2": 11.6}, {"to": "1 Si", "stretching_constant_eV_per_Å2": 12.4}, {"to": "1 N", "distance_Å": 2.31, "stretching_constant_eV_per_Å2": 3.4}, {"to": "1 Si", "distance_Å": 2.38, "stretching_constant_eV_per_Å2": 5.9}, {"to": "1 N", "distance_Å": 2.49, "stretching_constant_eV_per_Å2": 0.5}], "Si's_neighbours_in_the_pure_crystal": [{"to": "4 N", "distance_Å": 1.73, "stretching_constant_eV_per_Å2": 15.8}], "principal_stiffnesses_against_moving_that_atom_alone_eV_per_Å2": {"Pt": [9.0, 18.5, 36.9], "Si in the pure crystal": [33.6, 36.5, 38.8]}}, "HSE06": {"mean_conductivity_at_300_K_without_free_carriers_W_per_m_K": {"pure": 207, "1e17 per cm³": 205, "1e18 per cm³": 190, "1e19 per cm³": 129, "1e20 per cm³": 49.5, "1e21 per cm³": 16.9}, "defects_per_cm3_that_lower_it_by": {"a tenth": 1.2e+18, "half": 1.9e+19}, "with_1e20_defects_per_cm3": {"fall_at_300_K_percent": 76, "added_thermal_resistivity_at_300_K_m_K_per_kW": 15, "conductivity_at_300_K_with_part_of_the_scattering_W_per_m_K": {"the change of mass alone": 71.5, "the change of the bonds alone": 82.6}, "other_conductivities_W_per_m_K": {"across c, at 300 K": {"pure": 143, "with_defects": 38.6}, "along c, at 300 K": {"pure": 336, "with_defects": 71.3}, "at 200 K": {"pure": 391, "with_defects": 66.2}, "at 400 K": {"pure": 137, "with_defects": 41.5}, "at 600 K": {"pure": 81.0, "with_defects": 32.6}, "with boundaries that limit free paths to 20 nm, at 300 K": {"pure": 25.3, "with_defects": 14.0}, "with boundaries that limit free paths to 100 nm, at 300 K": {"pure": 67.2, "with_defects": 21.7}, "with boundaries that limit free paths to 1000 nm, at 300 K": {"pure": 143, "with_defects": 28.7}}, "below_which_half_of_the_heat_is_carried_by_relaxation_times_at_300_K": {"frequency_THz": {"pure": 5.0}, "free_path_nm": {"pure": 260}}, "mean_scattering_rates_of_phonons_at_300_K_per_ns": {"2 THz": {"by_the_defects": 59, "by_their_mass_alone": 7.8, "by_their_bonds_alone": 1.3, "in_the_pure_crystal": 6.0}, "3 THz": {"by_the_defects": 330, "by_their_mass_alone": 110, "by_their_bonds_alone": 12, "in_the_pure_crystal": 13}, "4 THz": {"by_the_defects": 340, "by_their_mass_alone": 440, "by_their_bonds_alone": 32, "in_the_pure_crystal": 17}, "6 THz": {"by_the_defects": 180, "by_their_mass_alone": 140, "by_their_bonds_alone": 230, "in_the_pure_crystal": 37}, "8 THz": {"by_the_defects": 240, "by_their_mass_alone": 82, "by_their_bonds_alone": 250, "in_the_pure_crystal": 53}, "12 THz": {"by_the_defects": 250, "by_their_mass_alone": 72, "by_their_bonds_alone": 250, "in_the_pure_crystal": 86}}}, "lowest_resonance": {"frequency_THz": 2.3}, "the_guest's_neighbours": [{"to": "1 N", "distance_Å": 2.03, "stretching_constant_eV_per_Å2": 16.5}, {"to": "1 N", "distance_Å": 2.05, "stretching_constant_eV_per_Å2": 12.3}, {"to": "1 Si", "stretching_constant_eV_per_Å2": 12.2}, {"to": "1 N", "stretching_constant_eV_per_Å2": 4.0}, {"to": "1 Si"}, {"to": "1 N", "distance_Å": 2.49, "stretching_constant_eV_per_Å2": 0.4}], "Si's_neighbours_in_the_pure_crystal": [{"to": "4 N", "distance_Å": 1.73, "stretching_constant_eV_per_Å2": 16.1}], "principal_stiffnesses_against_moving_that_atom_alone_eV_per_Å2": {"Pt": [8.7, 18.7, 37.2], "Si in the pure crystal": [33.9, 37.0, 39.3]}}, "PBEsol": {"mean_conductivity_at_300_K_without_free_carriers_W_per_m_K": {"pure": 165, "1e17 per cm³": 163, "1e18 per cm³": 153, "1e19 per cm³": 107, "1e20 per cm³": 42.3, "1e21 per cm³": 14.4}, "defects_per_cm3_that_lower_it_by": {"a tenth": 1.5e+18, "half": 2.2e+19}, "with_1e20_defects_per_cm3": {"fall_at_300_K_percent": 74, "added_thermal_resistivity_at_300_K_m_K_per_kW": 18, "conductivity_at_300_K_with_part_of_the_scattering_W_per_m_K": {"the change of mass alone": 61.1, "the change of the bonds alone": 70.8}, "other_conductivities_W_per_m_K": {"across c, at 300 K": {"pure": 113, "with_defects": 32.8}, "along c, at 300 K": {"pure": 267, "with_defects": 61.2}, "at 200 K": {"pure": 306, "with_defects": 55.3}, "at 400 K": {"pure": 110, "with_defects": 35.6}, "at 600 K": {"pure": 65.5, "with_defects": 27.9}, "with boundaries that limit free paths to 20 nm, at 300 K": {"pure": 23.3, "with_defects": 13.1}, "with boundaries that limit free paths to 100 nm, at 300 K": {"pure": 59.0, "with_defects": 19.9}, "with boundaries that limit free paths to 1000 nm, at 300 K": {"pure": 118, "with_defects": 26.1}}, "below_which_half_of_the_heat_is_carried_by_relaxation_times_at_300_K": {"frequency_THz": {"pure": 4.9}, "free_path_nm": {"pure": 210}}, "mean_scattering_rates_of_phonons_at_300_K_per_ns": {"2 THz": {"by_the_defects": 98, "by_their_mass_alone": 10, "by_their_bonds_alone": 1.6, "in_the_pure_crystal": 7.8}, "3 THz": {"by_the_defects": 350, "by_their_mass_alone": 130, "by_their_bonds_alone": 12, "in_the_pure_crystal": 17}, "4 THz": {"by_the_defects": 310, "by_their_mass_alone": 460, "by_their_bonds_alone": 32, "in_the_pure_crystal": 21}, "6 THz": {"by_the_defects": 200, "by_their_mass_alone": 130, "by_their_bonds_alone": 240, "in_the_pure_crystal": 45}, "8 THz": {"by_the_defects": 240, "by_their_mass_alone": 79, "by_their_bonds_alone": 240, "in_the_pure_crystal": 66}, "12 THz": {"by_the_defects": 240, "by_their_mass_alone": 67, "by_their_bonds_alone": 240, "in_the_pure_crystal": 110}}}, "lowest_resonance": {"frequency_THz": 2.3}, "the_guest's_neighbours": [{"to": "1 N", "distance_Å": 2.04, "stretching_constant_eV_per_Å2": 15.3}, {"to": "1 N", "distance_Å": 2.05, "stretching_constant_eV_per_Å2": 11.4}, {"to": "1 N"}, {"to": "1 Si", "stretching_constant_eV_per_Å2": 11.3}, {"to": "1 Si"}, {"to": "1 N", "distance_Å": 2.44, "stretching_constant_eV_per_Å2": 0.4}], "Si's_neighbours_in_the_pure_crystal": [{"to": "4 N", "distance_Å": 1.74, "stretching_constant_eV_per_Å2": 15.6}], "principal_stiffnesses_against_moving_that_atom_alone_eV_per_Å2": {"Pt": [8.7, 17.6, 35.9], "Si in the pure crystal": [31.8, 35.1, 37.2]}}}, "structure": {"host": {"cell_in_Å": {"r²SCAN": {"a": 7.605, "c": 2.906}, "HSE06": {"a": 7.598, "c": 2.902}, "PBEsol": {"a": 7.626, "c": 2.911}}, "sites_in_r²SCAN": [["Si", "6h", 0.1754, 0.406, 0.25], ["N", "2c", 0.3333, 0.6667, 0.25], ["N", "6h", 0.3303, 0.299, 0.25]], "starting_structure": "a measured one from the Crystallography Open Database"}, "the_guest's_place_in_r²SCAN_as_fractions_of_the_cell": [0.11, 0.328, 0.048], "nearby_atoms_in_r²SCAN_in_Å_from_the_guest_with_x_along_a_and_y_in_the_plane_of_a_and_b": [["Pt", 0.0, 0.0, 0.0], ["N", -1.41, 0.6, -1.36], ["N", 1.96, -0.2, 0.59], ["Si", 0.18, 0.55, -2.19], ["N", -0.71, -0.08, 2.2], ["Si", -2.02, -0.96, -0.81], ["N", 0.44, 2.37, 0.61], ["Si", 2.61, -0.62, -0.88], ["N", -2.18, -2.01, 0.65], ["N", 1.87, -0.12, -2.38], ["Si", -2.06, -1.02, 2.08], ["N", 0.42, 2.29, -2.39]]}, "notes": {"on all the methods": ["These values are for this defect alone, spread at random, with no clusters or precipitates. The higher concentrations may be far more than the crystal can dissolve.", "A charged defect comes with free carriers or with other defects that balance its charge, and their own scattering is left out, as is any heat that carriers conduct. For a shallow dopant, the free carriers can scatter more than the dopant does.", "The charge's pull on the ions is included only within the supercell. In 16 tests in r²SCAN, carrying it on to 11 Å by Coulomb's law typically raised the added resistivity by about 10% (from −4 to +21%), so it's probably a little low here, unless other charges screen that pull. The rates at the lowest frequencies typically rose by half, and at most nearly threefold, while some others fell. In 56 more tests it moved the lowest resonance by over 10% in about a tenth, and at most by a factor of two.", "In r²SCAN the guest has moved 0.8 Å off the site of the Si that it replaces, so it isn't a plain substitution.", "Spin–orbit coupling is left out.", "In r²SCAN, the added resistivity at 1e20 per cm³ changes by 1.8% without the finest mesh of wavevectors, by relaxation times, and by 0.58% if the second neighbours' own force constants come from the strain alone.", "Our conductivity of pure β-Si3N4 is about twice the measured one in r²SCAN and HSE06, and 1.5 times in PBEsol. Li and others (1999) found 69 W/(m K) across c and 180 along it, in single grains of a ceramic, and Tatsumi, Togo and Tanaka (arXiv:1612.08480), who quote that, calculated nearly the same. We haven't explained the gap, though fresh force constants in PBEsol gave our own value again within 5%. So our conductivities, and the shares by which defects lower them, may be much too high.", "The pure crystal's own force constants and scattering rates were calculated once beforehand, in 600 core-hours, which the runs below leave out.", "VASP prints its BRMIX warning once in a charged cell's first, rough run, since that starts from neutral atoms' density. That one is harmless."]}, "run_times": ["r²SCAN relaxation in VASP (84 atoms): 642 s on 16 vCPUs (AMD EPYC).", "r²SCAN force constants in VASP, 3 runs (84 atoms): 1,626 to 4,897 s each on 16 vCPUs (AMD EPYC).", "the change in the force constants, and the supercell's stability, 4 runs: 2 s each on 4 vCPUs (AMD EPYC, Intel Xeon).", "r²SCAN relaxation in VASP (210 atoms): 1,246 s on 32 vCPUs (AMD EPYC).", "r²SCAN force constants in VASP, 8 runs (210 atoms): 1,096 to 2,339 s each on 32 vCPUs (AMD EPYC).", "the T-matrix, and the Boltzmann equation in phono3py, 3 runs: 165 to 228 s each on 16 vCPUs (Intel Xeon).", "the scattering's phase shifts, for any resonances, 3 runs: 49 to 68 s each on 16 vCPUs (AMD EPYC, Intel Xeon).", "HSE06 relaxation in VASP (84 atoms): 583 s on 16 vCPUs (AMD EPYC).", "HSE06 force constants in VASP, 4 runs (84 atoms): 1,730 to 2,438 s each on 16 vCPUs (AMD EPYC, Intel Xeon).", "PBEsol relaxation in VASP (84 atoms): 248 s on 16 vCPUs (Intel Xeon).", "PBEsol force constants in VASP (84 atoms): 1,460 s on 16 vCPUs (AMD EPYC)."]}